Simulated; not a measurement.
{"formula": "AlNbO4", "space_group": "C2/m", "property": "dielectric response", "method": {"name": "r²SCAN perturbation theory, at 0 K", "program": "dft", "known_error": "In our tests against measurements, in r²SCAN, electronic permittivities under 5, in transition metals' compounds, were typically 10% off (4 crystals), and static ones under 20 were 4% off (85, mostly measured at room temperature)."}, "notes": ["The indices and the reflectance, at normal incidence, hold well below the gap and above the vibrations, and the polarisability is by Clausius and Mossotti's relation. A single permittivity is a mean over directions, and the single index and the reflectance follow from the mean electronic permittivity. The principal indices are listed lowest first, and the birefringence is their spread.", "Tensors have x along a and y in the plane of a and b, and a Born tensor is that of the atom at its site's listed position, with a row for each direction of the field. An element's sites are numbered in the structure's order.", "The listed frequencies are harmonic, at Γ and transverse, with each degenerate set given once. Stability away from Γ wasn't calculated.", "The remaining notes are on the crystal's structure and ground state.", "In a wide-gap oxide of Ti, V, Nb, Ta, Mo or W, the gap in r²SCAN is typically 0 to 15% below the measured edge of absorption, by our tests."], "structure": {"cell": {"a": 12.135, "b": 3.766, "c": 6.482, "beta": 107.76}, "sites": [["Al", "4i", 0.2021, 0, 0.3235], ["Nb", "4i", 0.1047, 0, 0.7369], ["O", "4i", 0.0572, 0, 0.3624], ["O", "4i", 0.1409, 0, 0.0265], ["O", "4i", 0.2631, 0, 0.6417], ["O", "4i", 0.3576, 0, 0.2965]], "relaxed_in": "r²SCAN", "starting_structure": "a calculated one from the Materials Project"}, "values": {"static_permittivity": 12.4, "electronic_permittivity": 3.9, "ionic_permittivity": 8.52, "refractive_index": 1.97, "principal_refractive_indices": [1.906, 1.991, 2.026], "birefringence": 0.12, "reflectance_below_the_gap": 0.107, "electronic_polarisability_Å3_per_formula_unit": 8.28, "static_permittivity_tensor": [[10.8, 0, 1.3], [0, 15.5, 0], [1.3, 0, 10.9]], "electronic_permittivity_tensor": [[3.74, 0, 0.15], [0, 4.1, 0], [0.15, 0, 3.86]], "born_charges_e": [{"site": "Al", "mean": 3.49, "tensor": [[3.77, 0, -0.42], [0, 2.9, 0], [0.09, 0, 3.81]]}, {"site": "Nb", "mean": 5.57, "tensor": [[4.67, 0, 0.88], [0, 6.75, 0], [0.48, 0, 5.28]]}, {"site": "O1", "mean": -2.21, "tensor": [[-3.38, 0, -0.81], [0, -1.06, 0], [-0.67, 0, -2.2]]}, {"site": "O2", "mean": -1.99, "tensor": [[-1.0, 0, -0.18], [0, -1.09, 0], [-0.01, 0, -3.89]]}, {"site": "O3", "mean": -2.26, "tensor": [[-2.5, 0, 0.46], [0, -2.32, 0], [0.16, 0, -1.96]]}, {"site": "O4", "mean": -2.59, "tensor": [[-1.56, 0, 0.08], [0, -5.18, 0], [-0.05, 0, -1.04]]}], "infrared_active_frequencies_cm-1": [222, 267, 274, 306, 322, 339, 371, 399, 470, 500, 503, 549, 673, 819, 934], "permittivity_that_each_adds": [0.97, 0.53, 0.01, 0.44, 0.9, 0.57, 0.06, 0.95, 0.59, 1.62, 0.89, 0.24, 0.31, 0.25, 0.19], "other_optical_frequencies_cm-1": [125, 171, 184, 224, 239, 279, 346, 348, 414, 433, 462, 474, 505, 558, 567, 721, 797, 927], "highest_polar_longitudinal_frequency_cm-1": 1041}, "measured": ["Measured: static permittivity 12 (ceramic, at microwave frequency).", "Measured: static permittivity 12 (ceramic, microwave frequency)."], "ground_state": {"method": "r²SCAN", "program": "dft", "energy_above_hull_meV_per_atom": 0, "magnetic_order": "none"}, "notes_on_the_results": {"notes": ["Of the 8.52 that the ions add to the mean permittivity, 1.62 comes from the vibration at 500 cm⁻¹ (kinetic energy 80% O and 17% Al), 0.97 from that at 222 cm⁻¹ (42% Nb, 32% Al and 26% O) and 0.95 from that at 399 cm⁻¹ (59% O and 33% Nb). The polar vibrations' mean frequency, weighted by what each adds and taken over inverse squares, is 357 cm⁻¹.", "The lowest optical vibration's kinetic energy is 88% Nb and 11% O, and the highest one's 94% O.", "The structure's symmetry forbids piezoelectricity."]}, "run_times": {"this_property": ["r²SCAN DFPT Γ-point phonons, permittivity and Born charges with their ground state (12 atoms, 72 k-points, 288-point k-mesh for the field's response in a reduced basis): 4.5 min on 16 vCPUs (AMD EPYC)."]}}